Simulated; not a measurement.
{"formula": "AgZn2Al", "space_group": "R3m", "property": "relaxed structure and formation energy", "method": {"name": "r²SCAN", "program": "dft", "known_error": "On alloys and other crystals with few anions or none in our tests, it missed measured formation enthalpies by 0.05 eV per atom and volumes by 1.5% on average. Its competing phases and elements may have used any of our builds. Put on one zero, their energies agreed within 0.13 meV per atom in nine of ten, but about one magnetic run in fifty ended in another state."}, "notes": ["A learned potential took the relaxation's first steps, and DFT finished it. No distortion of lower symmetry was looked for, except any that an order of spins or orbitals brings, so the crystal may be unstable against one.", "The hull is built from a list of measured and predicted phases of these elements, in the same method. Most of those were relaxed by a learned potential and then loosely by DFT, which in a few left the potential's cell as it was.", "In our tests the cohesive energies of 22 transition metals missed by 0.4 eV per atom on average, and a compound carries its elements' errors in proportion.", "The states at the Fermi level are averaged over about 0.1 eV.", "A label such as Zn1 counts that element's sites, in the structure's order.", "The formation energy is relative to fcc Ag, hcp Zn and fcc Al."], "caution": "Some of these results are doubtful; see the notes after them.", "structure": {"cell": {"a": 2.876, "c": 25.984}, "sites": [["Ag", "3a", 0, 0, 0], ["Zn", "3a", 0, 0, 0.2483], ["Zn", "3a", 0, 0, 0.5016], ["Al", "3a", 0, 0, 0.752]], "relaxed_in": "r²SCAN", "before_relaxation": {"source": "a calculated one from the Alexandria database", "space_group": "R3m", "cell": {"a": 2.923, "c": 26.227}, "sites": [["Ag", "3a", 0, 0, 0], ["Zn", "3a", 0, 0, 0.2478], ["Zn", "3a", 0, 0, 0.4988], ["Al", "3a", 0, 0, 0.7514]]}}, "values": {"formation_energy_eV_per_atom": 0.008, "energy_above_hull_meV_per_atom": 44, "cohesive_energy_eV_per_atom": 2.34, "band_gap_eV": 0.0, "states_at_fermi_level_per_eV_per_atom": 0.27, "unenhanced_sommerfeld_coefficient_mJ_per_K2_per_mol_of_atoms": 0.63, "density_g_per_cm3": 7.11, "volume_Å3_per_atom": 15.51, "magnetic_order": "none", "dimensions_of_bonding": 3, "is_polar": true, "nearest_neighbours_Å": {"Zn–Zn": 2.66, "Zn–Al": 2.72, "Ag–Zn": 2.76}, "neighbours": {"Ag": "3 Zn at 2.76 Å, 3 Al at 2.77 Å and 6 Ag at 2.88 Å [cuboctahedron]", "Zn1": "9 Zn (3 at 2.66 and 6 at 2.88 Å) and 3 Ag at 2.76 Å [cuboctahedron]", "Zn2": "9 Zn (3 at 2.66 and 6 at 2.88 Å) and 3 Al at 2.72 Å [cuboctahedron]", "Al": "3 Zn at 2.72 Å, 3 Ag at 2.77 Å and 6 Al at 2.88 Å [cuboctahedron]"}, "lowest_mixture_of_other_formulas": [{"formula": "AgZn2", "space_group": "Fd-3m", "share_of_atoms": 0.75, "formation_energy_eV_per_atom": -0.048, "structure_is_by_analogy": true}, {"formula": "Al", "share_of_atoms": 0.25}], "energy_above_that_mixture_meV_per_atom": 44}, "notes_on_the_results": {"notes": ["Another structure of this formula, one from Alexandria in space group R-3m, lies 5 meV per atom below the crystal. That structure has a formation energy of 0.002 eV per atom and 15.5 Å³ per atom, and is listed with 4 atoms in its primitive cell. On its own mesh of k-points, that structure's gap is zero in r²SCAN.", "No lower state came from starting with parallel spins."]}, "run_times": {"relaxation_and_ground_state": ["The learned potential PET-MAD, first guess at the structure, which DFT may not use (4 atoms): 13 s on 4 vCPUs (AMD EPYC).", "r²SCAN single point, 4 runs (4 atoms): from 7 s (675 k-points, light settings) to 17 s (675 k-points, spin-polarised, light settings) on 4 vCPUs (Intel Xeon), summing to 43 s.", "r²SCAN relaxation (4 atoms, 675 k-points, 5 steps): 17 s on 4 vCPUs (Intel Xeon).", "r²SCAN relaxation (4 atoms, 3,456 k-points, 6 steps): 13 s on 16 vCPUs (AMD EPYC).", "r²SCAN single point with band energies (4 atoms, 784 k-points, bands at 338 k-points): 29 s on 4 vCPUs (Intel Xeon).", "Together these used 10 vCPU-minutes."]}}